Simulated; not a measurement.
{"material": "Cmc2₁ Si₂N₂O(110) on Fm-3m HfN(100)", "what": "A dielectric film's permittivity, and the inverse capacitance of its ideal interface, calculated in r²SCAN+rVV10", "check_against_measurements": "The interface capacitance from this method failed its check against measurements, so it is only an ideal, abrupt interface's and shouldn't be taken for a real device's. On six measured capacitors it did worse than guessing, being about 60 m²/F too low for two of amorphous Al₂O₃, for which sapphire stood in, and from 7 too low to 9 too high for the others. The permittivities were far better than guessing, but also missed the bars that were set beforehand: the static one through a few crystals with soft modes, and the electronic one narrowly.", "cell": {"method": "Both lattices are from r²SCAN+rVV10 in VASP, and the electrode is strained to fit the film. This is the pair's smallest fit, whose faces needn't be those that would grow. The learned potential PET-MAD, with D3's dispersion, relaxed 32 placings and chose the endings and how the two lie. r²SCAN+rVV10 in our DFT code then relaxed the stack to 0.01 eV/Å, within any symmetry that it nearly had, and with the electrode's last 3 Å held where that potential left it. The DFT runs have no spin. It wasn't searched for unstable modes, and nothing tests whether the two would react.", "film": {"bulk_lattice_lengths_A": [8.874, 5.489, 4.849], "atoms": 100, "thickness_between_outer_atoms_A": 21.8, "plane_at_the_interface_before_relaxing": "2 Si and 2 N"}, "electrode": {"bulk_lattice_lengths_A": [4.514, 4.514, 4.514], "atoms": 50, "thickness_between_outer_atoms_A": 9.7, "plane_at_the_interface_before_relaxing": "5 Hf and 5 N", "strain_in_the_plane": "+3.4% and −3.9%"}, "shortest_distance_across": "1.81 Å, from the electrode's N to the film's Si"}, "definitions": "The permittivity is along the film's normal. For a film of thickness t, 1/C per area is t/(ε ε₀) plus this one interface's inverse capacitance, and a capacitor's other interface adds its own. t counts from where the film would begin if all its atoms had the density of its middle, and each Å by which that plane is moved into the film adds 11.29/ε m²/F. A negative value only means that the film acts thinner than t. The added oxide thickness is the same quantity in Å of SiO₂. The electrode's imperfect screening is included. A small part of that, the Fermi level's rise within its bands, was worked out from its levels outside the program. Here t counts from 0.89 Å above the electrode's highest atom. Our DFT code's own output counts t from the input's dielectric_boundary, midway between the two sides, and lacks that small part, so it prints another value.", "with_relaxed_ions": {"method": "r²SCAN+rVV10, on 4×4 k-points with 0.15 eV of Gaussian smearing. A charged sheet over the film draws in 3×10¹² electrons per cm², and the values come from a straight line through the potential's change in the film. The ions relax in its field, at 0 K, with the film free along its normal and in shear but clamped in its plane. Constant forces cancel those that the first relaxation left.", "program": "Our DFT code (PAW, 500 eV)", "known_error": "The permittivity was a median of 4% from measurements at room temperature, on 39 crystals, but four of the five measured above 30 came out 18 to 110% too high. The inverse capacitance failed its check, and in trials on about 40 stacks a thicker film, a tighter relaxation or an electrode's finer k-mesh moved it by up to 0.8 m²/F, but for one that then fell into another structure.", "errors_from_the_lines_bend_and_any_leak_alone": {"permittivity": 0.01, "inverse_capacitance_m2_per_F": 0.05}, "static_permittivity": 5.93, "inverse_interface_capacitance_m2_per_F": -1.4, "added_oxide_thickness_A": -0.5}, "with_frozen_ions": {"method": "r²SCAN+rVV10, on 4×4 k-points with 0.15 eV of Gaussian smearing. A charged sheet over the film draws in 3×10¹² electrons per cm², and the values come from a straight line through the potential's change in the film. The ions are frozen.", "program": "Our DFT code (PAW, 500 eV)", "known_error": "The permittivity was 5% too high on average, against 36 measured crystals. This inverse capacitance wasn't compared with measurements. A k-mesh twice as fine moved it by up to 0.3 m²/F on ten electrodes. VASP repeated it within 0.5 on five of the six stacks that had a value in both codes.", "errors_from_the_lines_bend_and_any_leak_alone": {"permittivity": 0.006, "inverse_capacitance_m2_per_F": 0.08}, "electronic_permittivity": 3.2, "inverse_interface_capacitance_m2_per_F": 0.2, "added_oxide_thickness_A": 0.1}, "bulk_crystal": {"method": "The dielectric response of the film's bulk crystal in r²SCAN+rVV10, along the film's normal, at 0 K and in a fixed cell", "program": "our DFT code", "known_error": "Against measurements, the electronic value was 5% too high on average (41 crystals). The static one was a median of 5% off (43), but up to 60% too high where a mode is soft, and over three times too high in rutile.", "pressure_at_this_lattice_GPa": -0.4, "static_permittivity": 5.92, "electronic_permittivity": 3.2}, "structure": {"about": "As relaxed above. The first 100 atoms are the film's.", "cell_in_the_plane_A": [[4.849, 5.217], [-4.849, 5.217]], "symbols": "N Si O N Si Si N O Si N N Si O N Si Si N O Si N N Si O N Si Si N O Si N N Si O N Si Si N O Si N N Si O N Si Si N O Si N N Si O N Si Si N O Si N N Si O N Si Si N O Si N N Si O N Si Si N O Si N N Si O N Si Si N O Si N N Si O N Si Si N O Si N Hf N Hf N Hf N Hf N Hf N Hf N Hf N Hf N Hf N Hf N Hf N Hf N Hf N Hf N Hf N Hf N Hf N Hf N Hf N Hf N Hf N Hf N Hf N Hf N Hf N", "positions_A": "0.76 5.10 39.07; -2.58 5.46 38.66; -1.99 6.94 38.55; 3.21 4.29 37.93; 0.06 9.74 37.67; 2.46 2.84 37.40; 0.78 3.02 37.11; 0.24 0.38 36.43; 0.03 7.15 35.99; -1.65 7.55 35.93; 0.77 2.14 34.45; -2.40 7.73 34.38; 2.72 4.03 33.87; -1.65 6.63 33.29; 0.03 6.85 32.97; 2.45 5.17 32.75; -4.07 5.40 32.43; 0.29 2.78 31.85; 0.03 9.51 31.33; 3.20 4.67 31.27; 0.77 4.46 29.79; 2.45 4.84 29.73; -2.13 6.36 29.20; 3.20 3.74 28.63; 0.03 9.18 28.32; -2.40 7.51 28.08; 0.77 2.52 27.77; 0.28 5.12 27.18; 0.02 6.63 26.66; -1.65 7.03 26.60; 0.78 1.57 25.14; -2.40 7.19 25.06; 2.72 3.48 24.51; -1.65 6.08 23.96; 0.02 6.32 23.64; 2.45 4.64 23.40; 0.77 4.86 23.12; 0.34 2.22 22.56; 0.02 8.99 21.98; 3.20 4.18 21.91; 0.78 3.91 20.52; 2.45 4.30 20.36; -2.14 5.87 20.20; -1.66 8.36 19.28; 0.00 8.64 18.95; -2.38 6.82 18.90; 0.80 1.87 18.58; 0.52 4.42 17.93; 0.00 5.94 17.46; -1.74 5.99 17.56; -4.09 5.11 39.07; 2.27 5.46 38.66; 2.85 6.94 38.55; -1.63 4.29 37.93; 0.06 4.52 37.67; -2.39 2.84 37.40; 0.78 8.24 37.11; 0.24 5.60 36.43; 0.03 1.93 35.99; -1.65 2.33 35.93; 0.77 7.35 34.45; 2.45 7.73 34.38; -2.13 4.03 33.87; 3.20 6.63 33.28; 0.03 1.63 32.97; -2.40 5.17 32.75; 0.78 5.39 32.43; 0.29 7.99 31.85; 0.03 4.30 31.33; -1.65 4.68 31.27; -4.07 4.46 29.79; -2.40 4.84 29.72; 2.72 6.36 29.22; -1.65 3.74 28.62; 0.03 3.97 28.31; 2.45 7.50 28.09; 0.78 7.73 27.77; -4.55 5.11 27.20; 0.03 1.41 26.68; -1.65 1.77 26.62; 0.77 6.81 25.12; 2.45 7.18 25.08; -2.15 3.50 24.62; 3.20 6.09 23.96; 0.04 1.07 23.66; -2.40 4.61 23.47; -4.07 4.84 23.11; 0.27 7.46 22.50; 0.03 3.73 22.05; -1.66 4.03 22.02; 0.75 9.19 20.42; -2.40 4.29 20.49; 2.73 5.77 19.73; -1.64 3.23 19.37; 0.05 3.35 19.07; 2.46 7.03 18.70; 0.75 7.18 18.49; 0.10 9.74 17.65; 0.03 0.97 17.36; 3.32 6.82 17.26; -1.37 2.22 6.20; 2.51 5.35 6.00; 2.51 5.35 8.36; -1.37 2.22 8.34; -1.37 2.22 10.60; 2.51 5.35 10.60; 2.53 5.35 12.84; -1.36 2.21 12.88; -1.45 2.21 15.21; 2.51 5.27 15.04; 0.57 6.39 6.20; -0.40 4.31 6.00; -0.40 4.31 8.36; 0.57 6.39 8.34; 0.57 6.39 10.58; -0.40 4.30 10.62; -0.44 4.31 12.87; 0.57 6.36 12.80; 0.62 6.43 14.99; -0.43 4.22 15.06; -0.40 9.52 6.20; -1.37 7.44 6.00; -1.37 7.44 8.36; -0.40 9.52 8.34; -0.39 9.52 10.61; -1.37 7.43 10.61; -1.37 7.42 12.86; -0.39 9.50 12.90; -0.36 9.43 15.11; -1.37 7.51 15.09; 1.54 3.26 6.20; 0.57 1.17 6.00; 0.57 1.18 8.36; 1.54 3.26 8.34; 1.54 3.25 10.62; 0.57 1.17 10.66; 0.58 1.16 12.89; 1.54 3.28 12.91; 1.53 3.33 15.08; 0.62 1.12 15.66; -2.34 5.35 6.20; 1.54 8.48 6.00; 1.54 8.48 8.36; -2.34 5.35 8.34; -2.34 5.35 10.57; 1.54 8.49 10.61; 1.57 8.49 12.86; -2.34 5.36 12.91; -2.15 5.48 15.55; 1.58 8.52 15.15"}, "run_times": ["structure search with the learned potential PET-MAD and D3 (150 atoms): 434 s on 16 vCPUs (AMD EPYC).", "r²SCAN+rVV10 relaxation of the stack in our DFT code (150 atoms): 364 s on 32 vCPUs (AMD EPYC).", "r²SCAN+rVV10 gating of the stack with frozen ions in our DFT code (150 atoms): 805 s on 16 vCPUs (AMD EPYC).", "r²SCAN+rVV10 gating of the stack with relaxed ions in our DFT code (150 atoms): 1,744 s on 32 vCPUs (AMD EPYC).", "r²SCAN+rVV10 dielectric response of the bulk crystal in our DFT code (10 atoms): 39 s on 16 vCPUs (AMD EPYC)."]}